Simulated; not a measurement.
{"formula": "Zr2Ag3", "space_group": "P4/nmm", "property": "optical response and colour of a metal", "method": {"name": "r²SCAN", "program": "dft", "known_error": "In our tests on 21 metals, its reflectance near 633 nm missed the measured one by 4 percentage points in the median, but by 19 to 28 in copper, TiN and AuAl₂, and in an earlier test by 38 in VN."}, "notes": ["The spectrum is that of independent particles, without local fields or spin–orbit coupling. The free electrons' damping isn't calculated, but taken as 0.1 eV. The transitions between bands are smeared by 0.1 eV, and their lifetimes, which would smooth peaks and dips, are left out.", "A reflectance is a flat surface's at normal incidence, and the colour is that of its mirror reflection in daylight. They and ε are means over polarisations. The film is free-standing and has that mean ε, and the sunlight is AM1.5G. The sphere is far smaller than the wavelength, and a value for a range is a mean over photon energy. The dip is the lowest clear local minimum from 390 to 750 nm, and its place is only rough.", "r²SCAN puts the filled d bands of Ag too high, so any transitions from them begin too low, in a true metal by some tenths of an eV. These are the figures of the magnetic order that is given, and can change much with that order. The plasma energy and colour can be far off if the moments are false.", "The lowest plasmon is taken as the first energy at which ε₁ rises through zero with an ε₂ under 2, or under 5 if that zero is sharp. The strongest peak of energy loss can lie far higher. Over 8 eV ε₁ often grazes zero, so the plasmon can be many eV wide, and another zero could have counted. Its energy hasn't been tested against measurement.", "The remaining notes are on the crystal's structure and ground state.", "r²SCAN can give a metal moments that are too large, or that the real one lacks, and can choose the wrong order."], "structure": {"origin_choice": 2, "cell": {"a": 3.519, "c": 15.618}, "sites": [["Zr", "2c", 0.25, 0.25, 0.0602], ["Zr", "2c", 0.25, 0.25, 0.6462], ["Ag", "2c", 0.25, 0.25, 0.2543], ["Ag", "2c", 0.25, 0.25, 0.4548], ["Ag", "2c", 0.25, 0.25, 0.8383]], "relaxed_in": "r²SCAN", "starting_structure": "a calculated one, made by putting other elements into a structure from the Materials Project or the Crystallography Open Database and relaxing it with the learned potential PET-OMat"}, "values": {"unscreened_plasma_energy_of_free_electrons_eV": 2.93, "least_unscreened_plasma_energy_over_polarisations_eV": 2.07, "polarisation_of_plasmon_and_onset": "across c", "lowest_plasmon_eV": 11.3, "interband_onset_eV": null, "reflectance_percent": {"450 nm": 56, "550 nm": 52, "633 nm": 55, "650 nm": 55}, "permittivity_at_633_nm": {"ε1": -0.25, "ε2": 22}, "dip_in_reflectance": {"wavelength_nm": 560, "reflectance_percent": 52}, "interband_ε2": {"0.5 eV": 39, "0.75 eV": 24, "1 eV": 29, "1.25 eV": 28, "1.5 eV": 28, "2 eV": 21, "3 eV": 10, "5 eV": 8.0}, "plasmonic_quality_−ε1/ε2_at_633_nm": 0.01, "colour_CIELAB": {"L*": 78, "a*": 1, "b*": -2, "C*": 2}, "sunlight_absorbed_by_an_opaque_piece_percent": 45, "daylight_through_a_10_nm_film_percent": 23, "width_of_hyperbolic_range_eV": 0.0, "absorption_of_a_small_sphere_in_water_um2_per_um3": {"400 to 700 nm": 17, "700 to 1350 nm": 4.5}, "mean_interband_ε2_from_800_to_2500_nm": 28}, "ground_state": {"method": "r²SCAN", "program": "dft", "energy_above_hull_meV_per_atom": 15, "magnetic_order": "antiferromagnetic"}, "notes_on_the_results": {"notes": ["The free electrons' plasma energy is 2.93 eV (3.3 across c and 2.1 along c). The plasmon is given for light polarised across c, where the crystal conducts best. That polarisation's ε₁ first rises through zero at 0.78 eV, but with an ε₂ of 23 that is too damped to count as a plasmon. The lowest zero that is sharp, or has little loss, is the plasmon at 11.30 eV.", "Up to 8 eV, the mean ε₂ of the transitions between bands has a local peak of 10 at 4.5 eV. For light polarised across c, the ε₂ of the transitions between bands is already over 1 at 0.3 eV, the lowest energy that is looked at, so no onset is given. A clear window, in which it stays under 1 just above the plasmon, is looked for only where the plasmon lies under 5 eV.", "At 633 nm, by axis, ε is 1.6 + 19i across c and −3.9 + 26i along c. Depending on the polarisation, it reflects 52% across c and 61% along c, a contrast of 9 points.", "The absorption of a small sphere of it in water has no strong, clear peak between 0.5 and 5 eV, but rises to 61 μm² per μm³ by 5 eV. The sphere's plasmon needs ε₁ near −3.5 and a small ε₂.", "From 1.67 eV to 2.47 eV, ε₁ is negative for one polarisation and positive for another, and that is the widest of several such stretches. But to count as hyperbolic it has to be larger in size than ε₂ in both, and no such range is 0.05 eV wide. Within that stretch it comes nearest at 2.24 eV, where ε is 4.0 + 18i across c and −4.6 + 20i along c."]}, "run_times": {"this_property": ["r²SCAN single point with independent-particle optics (10 atoms, 484 k-points, 242-point k-mesh for the optics, 159 bands, k·p interpolation between the k-points, spin-polarised): 82 s on 16 vCPUs (AMD EPYC)."]}}